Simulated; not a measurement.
{"formula": "Ba4As", "space_group": "Fdd2", "property": "relaxed structure and formation energy", "method": {"name": "r²SCAN+rVV10", "program": "dft", "known_error": "On compounds with a large volume per atom in our tests, it missed measured formation enthalpies by 0.06 eV per atom and volumes by 1.7% on average. Its competing phases and elements may have used any of our builds. Put on one zero, their energies agreed within 0.13 meV per atom in nine of ten, but about one magnetic run in fifty ended in another state."}, "notes": ["A learned potential took the relaxation's first steps, and DFT finished it. No distortion of lower symmetry was looked for, except any that an order of spins or orbitals brings, so the crystal may be unstable against one.", "The hull is built from a list of measured and predicted phases of these elements, in the same method. Most of those were relaxed by a learned potential and then loosely by DFT, which in a few left the potential's cell as it was.", "A label such as Ba1 counts that element's sites, in the structure's order.", "The formation energy is relative to bcc Ba and grey As.", "Our list of phases has no other structure of this formula, so none was compared."], "caution": "Some of these results are doubtful; see the notes after them.", "values": {"formation_energy_eV_per_atom": -0.628, "energy_above_hull_meV_per_atom": 60, "cohesive_energy_eV_per_atom": 3.02, "band_gap_eV": 0.0, "states_at_fermi_level_per_eV_per_atom": 0.15, "unenhanced_sommerfeld_coefficient_mJ_per_K2_per_mol_of_atoms": 0.34, "density_g_per_cm3": 3.75, "volume_Å3_per_atom": 55.34, "magnetic_order": "ferromagnetic", "kind_of_order_is_decided_in_this_method": false, "net_moment_μB_per_formula_unit": 0.96, "dimensions_of_bonding": 3, "is_polar": true, "nearest_neighbours_Å": {"Ba–As": 3.19}, "neighbours": {"Ba1": "1 As at 3.19 Å", "Ba2": "2 As at 3.25 and 3.33 Å (129° apart)", "As": "6 Ba (2 at 3.19, 2 at 3.25 and 2 at 3.33 Å) [AsBa₆ octahedron, angles 86 to 99°]"}, "lowest_mixture_of_other_formulas": [{"formula": "Ba5As3", "space_group": "P6_3/mcm", "share_of_atoms": 0.533, "formation_energy_eV_per_atom": -1.288, "structure_is_from": "the Materials Project"}, {"formula": "Ba", "share_of_atoms": 0.467}], "energy_above_that_mixture_meV_per_atom": 60}, "structure": {"cell": {"a": 15.373, "b": 15.609, "c": 9.225}, "sites": [["Ba", "16b", 0.1284, 0.091, 0.012], ["Ba", "16b", 0.1194, 0.0861, 0.5], ["As", "8a", 0, 0, 0.2358]], "relaxed_in": "r²SCAN+rVV10", "before_relaxation": {"source": "a calculated one from the Alexandria database", "space_group": "Fdd2", "cell": {"a": 15.577, "b": 15.867, "c": 9.267}, "sites": [["Ba", "16b", 0.1199, 0.0837, 0], ["Ba", "16b", 0.125, 0.0843, 0.4924], ["As", "8a", 0, 0, 0.2445]]}}, "notes_on_the_results": {"notes": ["The states at the Fermi level are averaged over about 0.1 eV. Its bands overlap so little that this average may be what gives it most of them, so they and the Sommerfeld coefficient are only rough.", "A rougher run with slight opposed spins ended close enough in energy to parallel spins that those may not be the lowest, so the kind of order isn't decided.", "DFT often gives a metal weak moments that the real one lacks, so this one's may not be real.", "It has no gap, as the valence and conduction bands overlap, by at least 0.05 eV.", "Its bands, in r²SCAN+rVV10, touch or overlap only slightly, and that functional can close a real gap."]}, "run_times": {"relaxation_and_ground_state": ["The learned potential PET-MAD, first guess at the structure, which DFT may not use (10 atoms): 14 s on 4 vCPUs (Intel Xeon).", "r²SCAN+rVV10 single point, 2 runs (10 atoms): 39 s (105 k-points, light settings) and 63 s (16 k-points, spin-polarised) on 4 vCPUs (Intel Xeon).", "r²SCAN+rVV10 single point, 8 runs (spin-polarised, light settings): from 19 s (10 atoms, 105 k-points) to 82 s (20 atoms, 48 k-points) on 16 vCPUs, summing to 5.7 min.", "r²SCAN+rVV10 relaxation, 4 runs (10 atoms): from 20 s (192 k-points, 2 steps) to 55 s (4×4×4 k-mesh, spin-polarised, 7 steps) on 16 vCPUs (AMD EPYC), summing to 2.5 min.", "r²SCAN+rVV10 single point with band energies, 5 runs (10 atoms, 192 k-points, spin-polarised): from 44 s (bands at 8 k-points) to 74 s (bands at 15 k-points) on 16 vCPUs, summing to 4.3 min.", "Together these used 3.5 vCPU-hours."]}}